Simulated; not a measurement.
{"series": "Core levels of the products of the adsorption of compounds of Hf on Mo(110), with half a layer of O in threefold hollows (2×1)", "what_changes": "the ligands", "about": "These values are gathered from the members' own records, and the series may have further members that aren't given here. A pair of members is compared in the methods that have both. The methods disagree on it if two put it in opposite orders, each by more than any stated margin, and it's otherwise too close to tell if one is within that margin. Signs are counted likewise. A percentage is null where the mean size is within the margin. Agreement between methods doesn't show that they're right.", "quantities": [{"quantity": "Hf 4f7/2 binding energy from the Fermi level, in eV", "methods_and_checks": ["Plane-wave PAW DFT in VASP 6.6.1, as the difference of total energies with and without a core hole, corrected on a surface for the hole's periodic images. Each functional takes the same structure, which r²SCAN+rVV10 in our DFT code relaxed, mostly from a learned potential's proposal. Each element's binding energies are tied to one measured line, so the functionals' agreement on their size shows little, and it's their changes between members that test them. The runs have a frozen core, and on our test molecules r²SCAN's 2p shifts of Al, Si, P and S were on average 6 to 7% larger than all-electron PySCF's, by up to 0.6 eV, and some metals' were off by as large a share or more. A small shift whose initial- and final-state parts nearly cancel can be off by a larger one. A member with unlike atoms of an element gives the sort that its note names. Unless the quantity names an element, that atom can be of another element from one member to the next, as the one that binds comes first. Outside metals each face has its own zero, its vacuum level, so a change of binding energy between faces includes that of their potentials, and spectra wouldn't show it as it stands. Members can differ in their site and coverage, and their own records have the known errors."], "members": [{"member": "HfCl4", "note": "4f7/2 of Hf in Cl3Hf, bonded to 3 Cl, and to 2 O of the surface; its sort is unchecked against measurements", "r²SCAN": 16.48, "RPBE": 16.28, "PBEsol": 16.17}, {"member": "HfCp2Me2", "note": "4f7/2 of Hf in C11H13Hf, bonded to 11 C, and to 2 O of the surface; its sort is unchecked against measurements", "r²SCAN": 16.13, "RPBE": 15.97, "PBEsol": 15.84}, {"member": "Hf(MeCp)2Me(OMe)", "note": "4f7/2 of Hf in C13H17HfO, bonded to O and 10 C, and to O of the surface; its sort is unchecked against measurements", "r²SCAN": 16.22, "RPBE": 16.06, "PBEsol": 15.92}, {"member": "Hf(NMe2)4", "note": "4f7/2 of Hf in C6H18HfN3, bonded to 3 N, and to 2 O of the surface; its sort is unchecked against measurements", "r²SCAN": 15.57, "RPBE": 15.43, "PBEsol": 15.26}, {"member": "HfCp(NMe2)3", "note": "4f7/2 of Hf in C9H17HfN2, bonded to 2 N and 5 C, and to 2 O of the surface; its sort is unchecked against measurements", "r²SCAN": 16.01, "RPBE": 15.86, "PBEsol": 15.72}, {"member": "Hf(NEtMe)4", "note": "4f7/2 of Hf in C9H24HfN3, bonded to 3 N, and to 2 O of the surface; its sort is unchecked against measurements", "r²SCAN": 15.61, "RPBE": 15.47, "PBEsol": 15.3}, {"member": "Hf(OtBu)4", "note": "4f7/2 of Hf in C12H27HfO3, bonded to 3 O, and to 2 O of the surface; its sort is unchecked against measurements", "r²SCAN": 15.95, "RPBE": 15.78, "PBEsol": 15.62}, {"member": "Hf(NEt2)4", "note": "4f7/2 of Hf in C12H30HfN3, bonded to 3 N, and to 2 O of the surface; its sort is unchecked against measurements", "r²SCAN": 15.71, "RPBE": 15.57, "PBEsol": 15.4}], "agreement": {"margin": 0.1, "all methods": {"on_each_member's_sign": {"agree": 8, "disagree": 0}, "on_each_pair's_order": {"agree": 24, "disagree": 0, "too_close_to_tell": 4}}, "RPBE against r²SCAN": {"on_each_member's_sign": {"agree": 8, "disagree": 0}, "on_each_pair's_order": {"agree": 24, "disagree": 0, "too_close_to_tell": 4}, "mean_difference": -0.157, "mean_absolute_difference_as_percent_of_the_mean_size": 1.0, "mean_absolute_difference_in_changes_between_members_as_percent_of_their_mean_size": 6.0}, "PBEsol against r²SCAN": {"on_each_member's_sign": {"agree": 8, "disagree": 0}, "on_each_pair's_order": {"agree": 24, "disagree": 0, "too_close_to_tell": 4}, "mean_difference": -0.306, "mean_absolute_difference_as_percent_of_the_mean_size": 1.9, "mean_absolute_difference_in_changes_between_members_as_percent_of_their_mean_size": 3.8}}}, {"quantity": "shift of the named atom's line from the free molecule's, in eV", "methods_and_checks": ["Plane-wave PAW DFT in VASP 6.6.1, as the difference of total energies with and without a core hole, corrected on a surface for the hole's periodic images. Each functional takes the same structure, which r²SCAN+rVV10 in our DFT code relaxed, mostly from a learned potential's proposal. Each element's binding energies are tied to one measured line, so the functionals' agreement on their size shows little, and it's their changes between members that test them. The runs have a frozen core, and on our test molecules r²SCAN's 2p shifts of Al, Si, P and S were on average 6 to 7% larger than all-electron PySCF's, by up to 0.6 eV, and some metals' were off by as large a share or more. A small shift whose initial- and final-state parts nearly cancel can be off by a larger one. A member with unlike atoms of an element gives the sort that its note names. Unless the quantity names an element, that atom can be of another element from one member to the next, as the one that binds comes first. Outside metals each face has its own zero, its vacuum level, so a change of binding energy between faces includes that of their potentials, and spectra wouldn't show it as it stands. Members can differ in their site and coverage, and their own records have the known errors."], "members": [{"member": "HfCl4", "note": "4f7/2 of Hf in Cl3Hf, bonded to 3 Cl, and to 2 O of the surface; counted from free HfCl4's Hf bonded to 4 Cl; its sort is unchecked against measurements", "r²SCAN": -2.7, "RPBE": -2.73, "PBEsol": -2.57}, {"member": "HfCp2Me2", "note": "4f7/2 of Hf in C11H13Hf, bonded to 11 C, and to 2 O of the surface; counted from free HfCp2Me2's Hf bonded to 12 C; its sort is unchecked against measurements", "r²SCAN": 0.26, "RPBE": 0.09, "PBEsol": 0.2}, {"member": "Hf(MeCp)2Me(OMe)", "note": "4f7/2 of Hf in C13H17HfO, bonded to O and 10 C, and to O of the surface; counted from free Hf(MeCp)2Me(OMe)'s Hf bonded to O and 11 C; its sort is unchecked against measurements", "r²SCAN": 0.48, "RPBE": 0.34, "PBEsol": 0.46}, {"member": "Hf(NMe2)4", "note": "4f7/2 of Hf in C6H18HfN3, bonded to 3 N, and to 2 O of the surface; counted from free Hf(NMe2)4's Hf bonded to 4 N; its sort is unchecked against measurements", "r²SCAN": 0.47, "RPBE": 0.33, "PBEsol": 0.5}, {"member": "HfCp(NMe2)3", "note": "4f7/2 of Hf in C9H17HfN2, bonded to 2 N and 5 C, and to 2 O of the surface; counted from free HfCp(NMe2)3's Hf bonded to 3 N and 5 C; its sort is unchecked against measurements", "r²SCAN": 0.66, "RPBE": 0.53, "PBEsol": 0.71}, {"member": "Hf(NEtMe)4", "note": "4f7/2 of Hf in C9H24HfN3, bonded to 3 N, and to 2 O of the surface; counted from free Hf(NEtMe)4's Hf bonded to 4 N; its sort is unchecked against measurements", "r²SCAN": 0.57, "RPBE": 0.43, "PBEsol": 0.6}, {"member": "Hf(OtBu)4", "note": "4f7/2 of Hf in C12H27HfO3, bonded to 3 O, and to 2 O of the surface; counted from free Hf(OtBu)4's Hf bonded to 4 O; its sort is unchecked against measurements", "r²SCAN": -0.03, "RPBE": -0.1, "PBEsol": 0.0}, {"member": "Hf(NEt2)4", "note": "4f7/2 of Hf in C12H30HfN3, bonded to 3 N, and to 2 O of the surface; counted from free Hf(NEt2)4's Hf bonded to 4 N; its sort is unchecked against measurements", "r²SCAN": 0.75, "RPBE": 0.63, "PBEsol": 0.78}], "agreement": {"margin": 0.1, "all methods": {"on_each_member's_sign": {"agree": 6, "disagree": 0, "too_close_to_tell": 2}, "on_each_pair's_order": {"agree": 23, "disagree": 0, "too_close_to_tell": 5}}, "RPBE against r²SCAN": {"on_each_member's_sign": {"agree": 6, "disagree": 0, "too_close_to_tell": 2}, "on_each_pair's_order": {"agree": 23, "disagree": 0, "too_close_to_tell": 5}, "mean_difference": -0.117, "mean_absolute_difference_as_percent_of_the_mean_size": 15.9, "mean_absolute_difference_in_changes_between_members_as_percent_of_their_mean_size": 4.9}, "PBEsol against r²SCAN": {"on_each_member's_sign": {"agree": 7, "disagree": 0, "too_close_to_tell": 1}, "on_each_pair's_order": {"agree": 23, "disagree": 0, "too_close_to_tell": 5}, "mean_difference": 0.0275, "mean_absolute_difference_as_percent_of_the_mean_size": 6.4, "mean_absolute_difference_in_changes_between_members_as_percent_of_their_mean_size": 5.9}}}, {"quantity": "shift from the substrate's own line, of a surface atom that the species has changed, in eV", "methods_and_checks": ["Plane-wave PAW DFT in VASP 6.6.1, as the difference of total energies with and without a core hole, corrected on a surface for the hole's periodic images. Each functional takes the same structure, which r²SCAN+rVV10 in our DFT code relaxed, mostly from a learned potential's proposal. Each element's binding energies are tied to one measured line, so the functionals' agreement on their size shows little, and it's their changes between members that test them. The runs have a frozen core, and on our test molecules r²SCAN's 2p shifts of Al, Si, P and S were on average 6 to 7% larger than all-electron PySCF's, by up to 0.6 eV, and some metals' were off by as large a share or more. A small shift whose initial- and final-state parts nearly cancel can be off by a larger one. A member with unlike atoms of an element gives the sort that its note names. Unless the quantity names an element, that atom can be of another element from one member to the next, as the one that binds comes first. Outside metals each face has its own zero, its vacuum level, so a change of binding energy between faces includes that of their potentials, and spectra wouldn't show it as it stands. Members can differ in their site and coverage, and their own records have the known errors."], "members": [{"member": "HfCl4", "note": "3d5/2 of surface Mo bonded to O and 10 Mo, and to Cl of the species; its sort is unchecked against measurements", "r²SCAN": 0.09, "RPBE": 0.06, "PBEsol": 0.07}, {"member": "HfCp2Me2", "note": "3d5/2 of surface Mo bonded to O and 10 Mo, and to C of the species; its sort is unchecked against measurements", "r²SCAN": 0.24, "RPBE": 0.2, "PBEsol": 0.19}, {"member": "Hf(MeCp)2Me(OMe)", "note": "3d5/2 of surface Mo bonded to O and 10 Mo, and to C of the species; its sort is unchecked against measurements", "r²SCAN": 0.24, "RPBE": 0.19, "PBEsol": 0.18}, {"member": "Hf(NMe2)4", "note": "3d5/2 of surface Mo bonded to O and 10 Mo, and to N of the species; its sort is unchecked against measurements", "r²SCAN": 0.12, "RPBE": 0.08, "PBEsol": 0.09}, {"member": "HfCp(NMe2)3", "note": "3d5/2 of surface Mo bonded to O and 10 Mo, and to N of the species; its sort is unchecked against measurements", "r²SCAN": 0.3, "RPBE": 0.25, "PBEsol": 0.24}, {"member": "Hf(NEtMe)4", "note": "3d5/2 of surface Mo bonded to O and 10 Mo, and to N of the species; its sort is unchecked against measurements", "r²SCAN": 0.1, "RPBE": 0.06, "PBEsol": 0.07}, {"member": "Hf(OtBu)4", "note": "3d5/2 of surface Mo bonded to O and 10 Mo, and to O of the species; its sort is unchecked against measurements", "r²SCAN": 0.38, "RPBE": 0.32, "PBEsol": 0.33}, {"member": "Hf(NEt2)4", "note": "3d5/2 of surface Mo bonded to O and 10 Mo, and to N of the species; its sort is unchecked against measurements", "r²SCAN": 0.27, "RPBE": 0.21, "PBEsol": 0.21}], "agreement": {"margin": 0.1, "all methods": {"on_each_member's_sign": {"agree": 5, "disagree": 0, "too_close_to_tell": 3}, "on_each_pair's_order": {"agree": 16, "disagree": 0, "too_close_to_tell": 12}}, "RPBE against r²SCAN": {"on_each_member's_sign": {"agree": 5, "disagree": 0, "too_close_to_tell": 3}, "on_each_pair's_order": {"agree": 18, "disagree": 0, "too_close_to_tell": 10}, "mean_difference": -0.0462, "mean_absolute_difference_as_percent_of_the_mean_size": 21.3, "mean_absolute_difference_in_changes_between_members_as_percent_of_their_mean_size": 10.1}, "PBEsol against r²SCAN": {"on_each_member's_sign": {"agree": 5, "disagree": 0, "too_close_to_tell": 3}, "on_each_pair's_order": {"agree": 16, "disagree": 0, "too_close_to_tell": 12}, "mean_difference": -0.045, "mean_absolute_difference_as_percent_of_the_mean_size": 20.7, "mean_absolute_difference_in_changes_between_members_as_percent_of_their_mean_size": 14.9}}}, {"quantity": "C 1s binding energy from the Fermi level, in eV", "methods_and_checks": ["Plane-wave PAW DFT in VASP 6.6.1, as the difference of total energies with and without a core hole, corrected on a surface for the hole's periodic images. Each functional takes the same structure, which r²SCAN+rVV10 in our DFT code relaxed, mostly from a learned potential's proposal. Each element's binding energies are tied to one measured line, so the functionals' agreement on their size shows little, and it's their changes between members that test them. The runs have a frozen core, and on our test molecules r²SCAN's 2p shifts of Al, Si, P and S were on average 6 to 7% larger than all-electron PySCF's, by up to 0.6 eV, and some metals' were off by as large a share or more. A small shift whose initial- and final-state parts nearly cancel can be off by a larger one. A member with unlike atoms of an element gives the sort that its note names. Unless the quantity names an element, that atom can be of another element from one member to the next, as the one that binds comes first. Outside metals each face has its own zero, its vacuum level, so a change of binding energy between faces includes that of their potentials, and spectra wouldn't show it as it stands. Members can differ in their site and coverage, and their own records have the known errors."], "members": [{"member": "HfCp2Me2", "note": "1s of C in CH3, bonded to 3 H, and to 3 Mo of the surface; its sort is unchecked against measurements", "r²SCAN": 283.88, "RPBE": 283.96, "PBEsol": 284.02}, {"member": "Hf(MeCp)2Me(OMe)", "note": "1s of C in CH3, bonded to 3 H, and to 2 Mo of the surface; its sort is unchecked against measurements", "r²SCAN": 283.48, "RPBE": 283.56, "PBEsol": 283.6}, {"member": "Hf(NMe2)4", "note": "1s of C in C2H6N, bonded to 3 H and N; its sort is unchecked against measurements", "r²SCAN": 285.21, "RPBE": 285.22, "PBEsol": 285.17}, {"member": "HfCp(NMe2)3", "note": "1s of C in C2H6N, bonded to 3 H and N; its sort is unchecked against measurements", "r²SCAN": 285.24, "RPBE": 285.22, "PBEsol": 285.18}, {"member": "Hf(NEtMe)4", "note": "1s of C in C3H8N, bonded to 3 H and N; its sort is unchecked against measurements", "r²SCAN": 285.06, "RPBE": 285.05, "PBEsol": 285.01}, {"member": "Hf(OtBu)4", "note": "1s of C in C4H9O, bonded to O and 3 C; its sort is unchecked against measurements", "r²SCAN": 286.03, "RPBE": 286.02, "PBEsol": 286.09}, {"member": "Hf(NEt2)4", "note": "1s of C in C4H10N, bonded to 2 H, N and C; its sort is unchecked against measurements", "r²SCAN": 285.14, "RPBE": 285.16, "PBEsol": 285.16}], "agreement": {"margin": 0.1, "all methods": {"on_each_member's_sign": {"agree": 7, "disagree": 0}, "on_each_pair's_order": {"agree": 17, "disagree": 0, "too_close_to_tell": 4}}, "RPBE against r²SCAN": {"on_each_member's_sign": {"agree": 7, "disagree": 0}, "on_each_pair's_order": {"agree": 17, "disagree": 0, "too_close_to_tell": 4}, "mean_difference": 0.0214, "mean_absolute_difference_as_percent_of_the_mean_size": 0.0, "mean_absolute_difference_in_changes_between_members_as_percent_of_their_mean_size": 4.8}, "PBEsol against r²SCAN": {"on_each_member's_sign": {"agree": 7, "disagree": 0}, "on_each_pair's_order": {"agree": 17, "disagree": 0, "too_close_to_tell": 4}, "mean_difference": 0.0271, "mean_absolute_difference_as_percent_of_the_mean_size": 0.0, "mean_absolute_difference_in_changes_between_members_as_percent_of_their_mean_size": 9.9}}}, {"quantity": "O 1s binding energy from the Fermi level, in eV", "methods_and_checks": ["Plane-wave PAW DFT in VASP 6.6.1, as the difference of total energies with and without a core hole, corrected on a surface for the hole's periodic images. Each functional takes the same structure, which r²SCAN+rVV10 in our DFT code relaxed, mostly from a learned potential's proposal. Each element's binding energies are tied to one measured line, so the functionals' agreement on their size shows little, and it's their changes between members that test them. The runs have a frozen core, and on our test molecules r²SCAN's 2p shifts of Al, Si, P and S were on average 6 to 7% larger than all-electron PySCF's, by up to 0.6 eV, and some metals' were off by as large a share or more. A small shift whose initial- and final-state parts nearly cancel can be off by a larger one. A member with unlike atoms of an element gives the sort that its note names. Unless the quantity names an element, that atom can be of another element from one member to the next, as the one that binds comes first. Outside metals each face has its own zero, its vacuum level, so a change of binding energy between faces includes that of their potentials, and spectra wouldn't show it as it stands. Members can differ in their site and coverage, and their own records have the known errors."], "members": [{"member": "Hf(MeCp)2Me(OMe)", "note": "1s of O in C13H17HfO, bonded to C and Hf, and to Mo of the surface; its sort is unchecked against measurements", "r²SCAN": 531.56, "RPBE": 531.53, "PBEsol": 531.64}, {"member": "Hf(OtBu)4", "note": "1s of O in C4H9O, bonded to C, and to 2 Mo of the surface; its sort is unchecked against measurements", "r²SCAN": 530.76, "RPBE": 530.8, "PBEsol": 530.99}], "agreement": {"margin": 0.1, "all methods": {"on_each_member's_sign": {"agree": 2, "disagree": 0}, "on_each_pair's_order": {"agree": 1, "disagree": 0}}, "RPBE against r²SCAN": {"on_each_member's_sign": {"agree": 2, "disagree": 0}, "on_each_pair's_order": {"agree": 1, "disagree": 0}, "mean_difference": 0.005, "mean_absolute_difference_as_percent_of_the_mean_size": 0.0, "mean_absolute_difference_in_changes_between_members_as_percent_of_their_mean_size": 8.7}, "PBEsol against r²SCAN": {"on_each_member's_sign": {"agree": 2, "disagree": 0}, "on_each_pair's_order": {"agree": 1, "disagree": 0}, "mean_difference": 0.155, "mean_absolute_difference_as_percent_of_the_mean_size": 0.0, "mean_absolute_difference_in_changes_between_members_as_percent_of_their_mean_size": 18.7}}}, {"quantity": "N 1s binding energy from the Fermi level, in eV", "methods_and_checks": ["Plane-wave PAW DFT in VASP 6.6.1, as the difference of total energies with and without a core hole, corrected on a surface for the hole's periodic images. Each functional takes the same structure, which r²SCAN+rVV10 in our DFT code relaxed, mostly from a learned potential's proposal. Each element's binding energies are tied to one measured line, so the functionals' agreement on their size shows little, and it's their changes between members that test them. The runs have a frozen core, and on our test molecules r²SCAN's 2p shifts of Al, Si, P and S were on average 6 to 7% larger than all-electron PySCF's, by up to 0.6 eV, and some metals' were off by as large a share or more. A small shift whose initial- and final-state parts nearly cancel can be off by a larger one. A member with unlike atoms of an element gives the sort that its note names. Unless the quantity names an element, that atom can be of another element from one member to the next, as the one that binds comes first. Outside metals each face has its own zero, its vacuum level, so a change of binding energy between faces includes that of their potentials, and spectra wouldn't show it as it stands. Members can differ in their site and coverage, and their own records have the known errors."], "members": [{"member": "Hf(NMe2)4", "note": "1s of N in C2H6N, bonded to 2 C, and to 2 Mo of the surface; its sort is unchecked against measurements", "r²SCAN": 398.22, "RPBE": 398.3, "PBEsol": 398.47}, {"member": "HfCp(NMe2)3", "note": "1s of N in C2H6N, bonded to 2 C, and to 2 Mo of the surface; its sort is unchecked against measurements", "r²SCAN": 398.33, "RPBE": 398.4, "PBEsol": 398.57}, {"member": "Hf(NEtMe)4", "note": "1s of N in C3H8N, bonded to 2 C, and to 2 Mo of the surface; its sort is unchecked against measurements", "r²SCAN": 398.08, "RPBE": 398.16, "PBEsol": 398.33}, {"member": "Hf(NEt2)4", "note": "1s of N in C4H10N, bonded to 2 C, and to 2 Mo of the surface; its sort is unchecked against measurements", "r²SCAN": 398.0, "RPBE": 398.08, "PBEsol": 398.26}], "agreement": {"margin": 0.1, "all methods": {"on_each_member's_sign": {"agree": 4, "disagree": 0}, "on_each_pair's_order": {"agree": 4, "disagree": 0, "too_close_to_tell": 2}}, "RPBE against r²SCAN": {"on_each_member's_sign": {"agree": 4, "disagree": 0}, "on_each_pair's_order": {"agree": 4, "disagree": 0, "too_close_to_tell": 2}, "mean_difference": 0.0775, "mean_absolute_difference_as_percent_of_the_mean_size": 0.0, "mean_absolute_difference_in_changes_between_members_as_percent_of_their_mean_size": 2.7}, "PBEsol against r²SCAN": {"on_each_member's_sign": {"agree": 4, "disagree": 0}, "on_each_pair's_order": {"agree": 4, "disagree": 0, "too_close_to_tell": 2}, "mean_difference": 0.25, "mean_absolute_difference_as_percent_of_the_mean_size": 0.1, "mean_absolute_difference_in_changes_between_members_as_percent_of_their_mean_size": 5.3}}}]}